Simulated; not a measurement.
{"formula": "WPd5Au4", "space_group": "P4/mmm", "property": "optical response and colour of a metal", "method": {"name": "r²SCAN", "program": "dft", "known_error": "In our tests on 21 metals, its reflectance near 633 nm missed the measured one by 4 percentage points in the median, but by 19 to 28 in copper, TiN and AuAl₂, and in an earlier test by 38 in VN."}, "notes": ["The spectrum is that of independent particles, without local fields or spin–orbit coupling. The free electrons' damping isn't calculated, but taken as 0.1 eV. The transitions between bands are smeared by 0.1 eV, and their lifetimes, which would smooth peaks and dips, are left out.", "A reflectance is a flat surface's at normal incidence, and the colour is that of its mirror reflection in daylight. They and ε are means over polarisations. The film is free-standing and has that mean ε, and the sunlight is AM1.5G. The sphere is far smaller than the wavelength, and a value for a range is a mean over photon energy.", "r²SCAN puts the filled d bands of Au too high, so any transitions from them begin too low, in a true metal by some tenths of an eV.", "The lowest plasmon is taken as the first energy at which ε₁ rises through zero with an ε₂ under 2, or under 5 if that zero is sharp. The strongest peak of energy loss can lie far higher. Over 8 eV ε₁ often grazes zero, so the plasmon can be many eV wide, and another zero could have counted. Its energy hasn't been tested against measurement."], "values": {"unscreened_plasma_energy_of_free_electrons_eV": 5.65, "least_unscreened_plasma_energy_over_polarisations_eV": 3.95, "polarisation_of_plasmon_and_onset": "across c", "lowest_plasmon_eV": 23.15, "interband_onset_eV": null, "reflectance_percent": {"450 nm": 55, "550 nm": 59, "633 nm": 65, "650 nm": 66}, "permittivity_at_633_nm": {"ε1": -9.8, "ε2": 18}, "interband_ε2": {"0.5 eV": 76, "0.75 eV": 65, "1 eV": 44, "1.25 eV": 33, "1.5 eV": 26, "2 eV": 17, "3 eV": 13, "5 eV": 6.5}, "plasmonic_quality_−ε1/ε2_at_633_nm": 0.55, "colour_CIELAB": {"L*": 81, "a*": 3, "b*": 4, "C*": 5}, "sunlight_absorbed_by_an_opaque_piece_percent": 32, "daylight_through_a_10_nm_film_percent": 26, "width_of_hyperbolic_range_eV": 0.0, "absorption_of_a_small_sphere_in_water_um2_per_um3": {"400 to 700 nm": 17, "700 to 1350 nm": 3.9}, "mean_interband_ε2_from_800_to_2500_nm": 48}, "structure": {"cell": {"a": 2.813, "c": 20.133}, "sites": [["W", "1a", 0, 0, 0], ["Pd", "1d", 0.5, 0.5, 0.5], ["Pd", "2h", 0.5, 0.5, 0.0928], ["Pd", "2h", 0.5, 0.5, 0.2982], ["Au", "2g", 0, 0, 0.1979], ["Au", "2g", 0, 0, 0.3993]], "relaxed_in": "r²SCAN", "starting_structure": "a calculated one from the Alexandria database"}, "ground_state": {"method": "r²SCAN", "program": "dft", "energy_above_hull_meV_per_atom": 22, "magnetic_order": "none"}, "notes_on_the_results": {"notes": ["The free electrons' plasma energy is 5.65 eV (6.3 across c and 4.0 along c). The plasmon is given for light polarised across c, where the crystal conducts best. That polarisation's ε₁ first rises through zero at 8.65 eV, but with an ε₂ of 2.9 that is too damped to count as a plasmon. With such a loss a zero counts only if its width is under a fifth of its energy, and this one's width is more than that energy. The lowest zero that is sharp, or has little loss, is the plasmon at 23.15 eV.", "For light polarised across c, the ε₂ of the transitions between bands is already over 1 at 0.3 eV, the lowest energy that is looked at, so no onset is given. A clear window, in which it stays under 1 just above the plasmon, is looked for only where the plasmon lies under 5 eV.", "The absorption of a small sphere of it in water has no strong, clear peak between 0.5 and 5 eV, but rises to 79 μm² per μm³ by 5 eV. The sphere's plasmon needs ε₁ near −3.5 and a small ε₂.", "From 7.61 eV to 8 eV, the highest that is looked at, ε₁ is negative for one polarisation and positive for another. But to count as hyperbolic it has to be larger in size than ε₂ in both, and no such range is 0.05 eV wide. Within that stretch it comes nearest at 7.93 eV, where ε is −0.26 + 3.2i across c and 0.24 + 3.0i along c."]}, "run_times": {"this_property": ["r²SCAN single point with independent-particle optics (10 atoms, 484 k-points, 242-point k-mesh for the optics, 173 bands, k·p interpolation between the k-points): 2.5 min on 4 vCPUs (Intel Xeon)."]}}